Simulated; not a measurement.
{"formula": "Zn2Si2AsP3", "space_group": "C2", "property": "point defect", "of": {"defect": "Nb on Si's site"}, "method": {"name": "DD-RSH-CAM supercell at one k-point, with the atoms held where r²SCAN left them after a search in PBEsol, and corrected for its size", "program": "VASP 6.6.1, with our DFT code for the band gap and the permittivities, and pydefect 0.10.1 for the correction", "known_error": "Seventeen donors' levels were 0.19 eV from measured ones on average, but the six deeper than 0.1 eV were 0.4 off and the worst 1.7."}, "notes": ["Charges from +1 to −3 were calculated, in a supercell of 48 atoms whose images lie 10.1 Å apart. There, at one k-point, VASP relaxed 18 defect structures with PBEsol, and then, with r²SCAN, the best at each charge that the defect held. A relaxation stops, often at its first step in the second functional, once it is predicted to gain under 4 meV more in the first or 8 meV in the second, and that gain is counted. One that runs out of steps may have up to 50 meV left. The size correction (after Kumagai and Oba) uses a static permittivity of 11.5 to 11.6 by axis.", "Where Nb has a partly filled d or f shell, its levels are less sure, since its structures and spins are r²SCAN's, and a hybrid too can misplace such a shell.", "Each charge's spin was chosen in PBEsol, at a k-point that splits degenerate levels, so a higher one may be the true one. Only the nearest neighbours are listed, so longer bonds may be left out.", "The remaining notes are on the crystal's structure and ground state.", "The gap in r²SCAN is typically 20 to 30% too narrow, by our tests."], "values": {"host_band_gap_eV": 1.93, "stable_charges": [1, 0, -1], "transition_levels": [{"charges": "+1/0", "above_valence_band_eV": 0.56, "below_conduction_band_eV": 1.37}, {"charges": "0/-1", "above_valence_band_eV": 1.44, "below_conduction_band_eV": 0.5}]}, "structure": {"cell": {"a": 11.867, "b": 5.424, "c": 5.443, "beta": 116.99}, "sites": [["Zn", "4c", 0.1287, 0, 0.8704], ["Si", "4c", 0.1269, 0.5136, 0.3824], ["As", "2a", 0, 0.2698, 0], ["P", "2b", 0, 0.7427, 0.5], ["P", "4c", 0.2499, 0.7595, 0.268]], "relaxed_in": "r²SCAN", "starting_structure": "a calculated one from the Materials Project"}, "ground_state": {"method": "r²SCAN", "program": "our DFT code", "energy_above_hull_meV_per_atom": 4, "magnetic_order": "none"}, "notes_on_the_results": {"notes": ["VASP then ran DD-RSH-CAM on three of the defect's structures and on the perfect cell, with the atoms held. Those are the states that were stable in r²SCAN or might become so, and the hybrid hasn't tested any other charge. The valence-band top is the perfect cell's highest level, moved by r²SCAN's step from its k-point to the true top, and the gap of 1.9 eV is DD-RSH-CAM's by our DFT code. DD-RSH-CAM's share of exact exchange falls from 100% at short range to 10% at long range, which is the inverse of the crystal's electronic permittivity, and is half way between at 0.4 Å.", "As the Fermi level rises through the gap, the defect's charge goes from +1 to 0, then −1. (+1/0) lies 0.56 eV above the valence-band top and 1.37 eV below the conduction-band bottom. (0/−1) lies 1.44 eV above the valence-band top and 0.50 eV below the conduction-band bottom.", "Counting from the valence-band top, the study from r²SCAN's energies, in HSE06's gap of 1.9 eV, has (+1/0) at 0.68 eV; (0/−1) at 1.45 eV. That puts (+1/0) 1.21 eV and (0/−1) 0.45 eV below HSE06's conduction-band bottom.", "At a charge of +1, it has 3 P at 2.40 Å and 1 As at 2.48 Å, where Si had 3 P at 2.26 Å and 1 As at 2.35 Å. At a charge of 0, with one unpaired electron and 83% of the atoms' spin on one Nb, it has 3 P at 2.42 Å and 1 As at 2.50 Å, where Si had 3 P at 2.26 Å and 1 As at 2.35 Å. At a charge of −1, with two unpaired electrons and 85% of the atoms' spin on one Nb, it has 3 P at 2.45 Å and 1 As at 2.52 Å, where Si had 3 P at 2.26 Å and 1 As at 2.35 Å."]}, "run_times": {"this_property": ["Our DFT code, r²SCAN DFPT permittivity and Born charges with their ground state (8 atoms, 128 k-points, 320-point k-mesh for the field's response in a reduced basis): 3.3 min on 16 vCPUs (Intel Xeon).", "Our DFT code, RPA@r²SCAN dielectric matrix at one q-point with its ground state (8 atoms, 4 k-points, 651 empty bands, 150 eV screening cutoff): 17 s on 16 vCPUs (Intel Xeon).", "Our DFT code, DD-RSH-CAM single point (8 atoms, 5×5×5 k-mesh): 2.0 min on 16 vCPUs (Intel Xeon).", "Our DFT code, DD-RSH-CAM's screened stand-in single point with band energies (8 atoms, 5×5×5 k-mesh, bands at 3 k-points): 3.4 min on 16 vCPUs (Intel Xeon).", "Our DFT code, r²SCAN single point (8 atoms, 60 k-points): 5 s on 4 vCPUs (Intel Xeon).", "Our DFT code, HSE06 single point with band energies (8 atoms, 5×5×5 k-mesh, bands at 3 k-points): 59 s on 16 vCPUs (Intel Xeon).", "Our DFT code, r²SCAN single point with band energies (8 atoms, 128 k-points, bands at 4 k-points): 8 s on 4 vCPUs (Intel Xeon).", "Our DFT code, r²SCAN DFPT Γ-point phonons, permittivity and Born charges with their ground state (8 atoms, 128 k-points, 320-point k-mesh for the field's response in a reduced basis): 3.0 min on 16 vCPUs (Intel Xeon).", "pydefect, finite-size charge corrections, 22 runs: 1 to 2 s each on 4 vCPUs, summing to 43 s.", "Its runs, timed or not, include those on the perfect crystal, and the semilocal search for the defect's structures."]}}